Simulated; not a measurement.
{"formula": "KTlIn2I4", "space_group": "P2/m", "property": "spin–orbit splittings at the band edges", "method": {"name": "r²SCAN with spin–orbit coupling", "program": "dft", "known_error": "In our tests on 11 semiconductors with no atom heavier than tellurium, r²SCAN's split-off energies were typically 5% under the measured ones (in Carrier and Wei, arXiv:cond-mat/0403409), while its gaps are usually too narrow, and its spin splittings have had only one test against measurement (Sakano et al., arXiv:1205.3005)."}, "notes": ["The bands, and so the gap, were made self-consistent with spin–orbit coupling, with no atom moved.", "The crystal has an inversion, which with time reversal keeps every level twofold, so no band's spins are split.", "Coordinates of k are in the reciprocal axes of the conventional cell.", "The remaining notes are on the crystal's structure and ground state.", "Without spin–orbit coupling, the gap in r²SCAN+rVV10 of a halide of Tl or Pb is typically about 10% too narrow.", "With spin–orbit coupling a gap in r²SCAN+rVV10 is usually too narrow, so it needn't be nearer the real one than the gap without."], "structure": {"cell": {"a": 8.507, "b": 4.901, "c": 8.513, "beta": 109.37}, "sites": [["K", "1a", 0, 0, 0], ["Tl", "1f", 0, 0.5, 0.5], ["In", "1e", 0.5, 0.5, 0], ["In", "1g", 0.5, 0, 0.5], ["I", "2m", 0.2519, 0, 0.752], ["I", "2n", 0.2513, 0.5, 0.2492]], "relaxed_in": "r²SCAN+rVV10", "starting_structure": "a calculated one from the Alexandria database"}, "values": {"r²SCAN_gap_without_the_coupling_eV": 1.98, "r²SCAN_gap_with_the_coupling_eV": 1.73, "valence_top_at": "Γ", "conduction_bottom_at": "zone-boundary point k = (0.5, 0.5, −0.5)", "valence_spin_splitting_meV": 0, "valence_spin_splitting_coefficient_α_eV_Å": 0, "conduction_spin_splitting_meV": 0, "conduction_spin_splitting_coefficient_α_eV_Å": 0}, "ground_state": {"method": "r²SCAN+rVV10", "program": "dft", "energy_above_hull_meV_per_atom": 43, "magnetic_order": "none"}, "notes_on_the_results": {"notes": ["Without the coupling, neither edge is a threefold level that lies clear of the other bands, so no split-off energy is given."]}, "run_times": {"this_property": ["r²SCAN single point, 2 runs (8 atoms): 6 s (32 k-points) and 17 s (120 k-points) on 4 vCPUs (Intel Xeon).", "r²SCAN single point with band energies, 2 runs (8 atoms, 32 k-points): 9 s (bands at 10 k-points) and 22 s (bands at 68 k-points) on 4 vCPUs (AMD EPYC).", "r²SCAN+SOC single point with band energies (8 atoms, 32 k-points, with a search for the band edges over many further k-points): 10 s on 16 vCPUs (AMD EPYC).", "Together these used 6.3 vCPU-minutes."]}}